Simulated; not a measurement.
{"formula": "Ag2AlBSe4", "space_group": "I-4", "property": "point defect", "of": {"defect": "Ag vacancy", "site": ["Ag", "2c", 0, 0.5, 0.25]}, "method": {"name": "r²SCAN supercell at one k-point, searched from several starting structures in PBEsol, corrected for its size, and set against HSE06's band edges", "program": "VASP 6.6.1, with our DFT code for the band edges and the permittivity, and pydefect 0.10.1 for the correction"}, "notes": ["The remaining notes are on the crystal's structure and ground state.", "r²SCAN puts Cu's and Ag's filled d levels too high, so such a compound's gap is typically 0.6 to 1.1 eV too narrow, and can close."], "caution": "Some of these results are doubtful; see the notes after them.", "values": {"host_band_gap_eV": 2.36, "stable_charges": [0, -1], "transition_levels": [{"charges": "0/-1", "above_valence_band_eV": 0.12, "below_conduction_band_eV": 2.24, "kind": "shallow acceptor"}], "formation_energy_with_fermi_level_at_valence_band_top_eV": {"0": 0.87, "-1": 0.99}, "formation_energy_with_fermi_level_in_mid_gap_eV": -0.19, "growth_for_these_energies": {"favours_the_defect": "most", "chemical_potentials_from_elements_at_0_K_eV": {"Ag": -0.16}, "in_equilibrium_with": ["the phases into which the crystal would decompose, in its place", "solid BSe from our own calculations", "solid BSe₂ from the Materials Project", "solid Ag₉AlSe₆ from the Materials Project", "solid AgAlSe₂ from the Materials Project"]}}, "structure": {"cell": {"a": 5.87, "c": 10.145}, "sites": [["Ag", "2a", 0, 0, 0], ["Ag", "2c", 0, 0.5, 0.25], ["Al", "2b", 0, 0, 0.5], ["B", "2d", 0, 0.5, 0.75], ["Se", "8g", 0.191, 0.2773, 0.635]], "relaxed_in": "r²SCAN", "starting_structure": "a calculated one from the Alexandria database"}, "ground_state": {"method": "r²SCAN", "program": "our DFT code", "energy_above_hull_meV_per_atom": 37, "magnetic_order": "none"}, "notes_on_the_results": {"notes": ["Charges from +1 to −1 were calculated, in a supercell of 48 atoms whose images lie 10.6 Å apart. There, at one mean-value k-point, away from Γ, VASP relaxed seven defect structures with PBEsol, and then, with r²SCAN, the best at each charge that the defect held. A relaxation stops, often at its first step in the second functional, once it is predicted to gain under 4 meV more in the first or 8 meV in the second, and that gain is counted. One that runs out of steps may have up to 50 meV left. The size correction (after Kumagai and Oba) uses a static permittivity of 8.7 to 9.8 by axis. Of two sites it is on the one that is lowest at a charge of −1, by 0.06 eV in PBEsol. Its other charges were started only there, and on another site its levels may differ.", "Aligned by the mean electrostatic potential, HSE06's valence-band top lies 0.41 eV below r²SCAN's, and its conduction-band bottom 0.17 eV above r²SCAN's, whose gap is 1.78 eV with the supercell's settings. Unless it is said below, a deep level stays put while those edges move, so its depth changes by that edge's shift.", "The level (0/−1) is shallow: no deeper state of its hole was found by a search that began in PBEsol, and a hydrogen-like model with a calculated band mass of 0.82 free-electron masses binds it by roughly 0.12 eV.", "At a charge of −1, its 4 nearest Se (at first 2.70 Å away) move about 0.15 Å inwards.", "These energies put the crystal 37 meV per atom above its competing phases of other formulas, so it is taken as level with them, which narrows the chemical potentials' range or fixes them.", "With the Fermi level less than 1.37 eV below the conduction-band bottom its energy is below zero, so it would form until it had pushed the Fermi level back."], "on_the_method": {"known_error": "This sort of defect wasn't checked systematically, but donors' levels deeper than 0.1 eV were 0.4 eV from measured ones on average, and anion vacancies' 0.6 eV; formation energies were 0.5 eV off for Schottky and Frenkel pairs, nearly all in halides, and a like calculation of neutral oxygen vacancies was 0.8 eV off."}}, "run_times": {"this_property": ["Our DFT code, r²SCAN single point (8 atoms, 4×4×4 k-mesh): 5 s on 4 vCPUs (AMD EPYC 9R45).", "Our DFT code, HSE06 single point with band energies (8 atoms, 4×4×4 k-mesh, bands at 1 k-point): 47 s on 16 vCPUs (AMD EPYC).", "Our DFT code, r²SCAN single point with band energies (8 atoms, 5×5×5 k-mesh, bands at 4 k-points): 10 s on 4 vCPUs (AMD EPYC).", "Our DFT code, r²SCAN DFPT Γ-point phonons, permittivity and Born charges with their ground state (8 atoms, 5×5×5 k-mesh, further k-points of its own for the field's response): 48 s on 16 vCPUs (AMD EPYC).", "pydefect, finite-size charge corrections, 6 runs: 2 to 3 s each on 4 vCPUs (AMD EPYC), summing to 17 s.", "Its runs, timed or not, include those on the perfect crystal, and any on an element, but not those behind its hull of competing phases."]}}